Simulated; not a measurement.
{"formula": "YMgB4", "space_group": "Pbam", "property": "electric field gradients and quadrupole couplings", "method": {"name": "r²SCAN", "program": "dft", "known_error": "In our tests on 74 crystals, 83 quadrupole couplings of various elements lay typically 10% from the measured ones, and within 25% four times in five, though small ones can be far off."}, "notes": ["The gradients are for atoms at rest. Vzz is the tensor's principal value of largest size. A coupling is the size of eQVzz/h, for the isotope's tabulated quadrupole moment Q (Stone, IAEA, INDC(NDS)-0833, 2021). A site's number counts its element's sites in the structure's order."], "caution": "Some of these results are doubtful; see the notes after them.", "values": {"sites": {"Y": {"Vzz_1e21_V_per_m2": -1.35, "asymmetry": 0.54}, "Mg": {"Vzz_1e21_V_per_m2": -0.35, "asymmetry": 0.33, "isotope": "25Mg", "quadrupole_coupling_size_MHz": 1.68, "highest_NQR_line_MHz": 0.493}, "B1": {"Vzz_1e21_V_per_m2": 1.18, "asymmetry": 0.87, "Vzz_axis": "along c", "isotope": "11B", "quadrupole_coupling_size_MHz": 1.16, "highest_NQR_line_MHz": 0.647}, "B2": {"Vzz_1e21_V_per_m2": 1.38, "asymmetry": 0.14, "Vzz_axis": "along c", "isotope": "11B", "quadrupole_coupling_size_MHz": 1.35, "highest_NQR_line_MHz": 0.677}, "B3": {"Vzz_1e21_V_per_m2": 1.24, "asymmetry": 0.74, "Vzz_axis": "along c", "isotope": "11B", "quadrupole_coupling_size_MHz": 1.22, "highest_NQR_line_MHz": 0.664}, "B4": {"Vzz_1e21_V_per_m2": -0.92, "asymmetry": 0.79, "Vzz_axis": "towards a neighbouring B", "isotope": "11B", "quadrupole_coupling_size_MHz": 0.902, "highest_NQR_line_MHz": 0.496}}}, "structure": {"cell": {"a": 6.055, "b": 11.705, "c": 3.653}, "sites": [["Y", "4g", 0.1277, 0.1504, 0], ["Mg", "4g", 0.1371, 0.4105, 0], ["B", "4h", 0.0289, 0.6933, 0.5], ["B", "4h", 0.114, 0.547, 0.5], ["B", "4h", 0.1321, 0.9701, 0.5], ["B", "4h", 0.2072, 0.8119, 0.5]], "relaxed_in": "r²SCAN", "starting_structure": "a calculated one from the Alexandria database"}, "ground_state": {"method": "r²SCAN", "program": "dft", "energy_above_hull_meV_per_atom": 84, "magnetic_order": "none"}, "notes_on_the_results": {"notes": ["By Löwdin's projections, B1's p orbital along the axis of Vzz holds 0.88 electrons, and the two across it 0.91 each on average; B2's p orbital along the axis of Vzz holds 0.95 electrons, and the two across it 0.94 each on average; B3's p orbital along the axis of Vzz holds 0.88 electrons, and the two across it 0.91 each on average. These counts move charge from anions to cations, so they compare only between sites with like neighbours, and to about 0.03 electron. In our tests an imbalance of under 0.2 electron followed the gradient poorly.", "At Y and Mg, a coarser mesh of k-points may change the gradient by up to a quarter, or by 0.04 × 10²¹ V/m² where it is small.", "Where the asymmetry is near 1, Vzz's sign and axis say little."]}, "run_times": {"this_property": ["r²SCAN single point with electric field gradients, 2 runs (24 atoms): 10 s (324 k-points) and 16 s (728 k-points) on 16 vCPUs (Intel Xeon).", "r²SCAN single point (24 atoms, 324 k-points): 20 s on 16 vCPUs (Intel Xeon).", "Together these used 12 vCPU-minutes."]}}